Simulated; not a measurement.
{"formula": "Sc2Pd4Zn3", "space_group": "C2/m", "property": "Bader charges", "method": {"name": "r²SCAN, with Bader's analysis of the density", "program": "our DFT code", "known_error": "In our tests on over 100 crystals, our DFT code's and VASP's mean charges of an element differed by 0.01 e in the median, and by about 0.3 e at most, in perchlorates, where our DFT code's match a calculation with all the electrons."}, "notes": ["Sites are numbered by element in the order of the structure's list, and are given only where an element's atoms differ by 0.05 e or more.", "A Bader charge is not an oxidation state: in a salt it's usually smaller, and in an alloy it also counts how the atoms share the space.", "Our own script averages the atoms' charges, and gives any maximum of the density on a bond between two like atoms of a non-metal or metalloid to those atoms.", "Electrons between the atoms, as in an electride, count as an atom's unless the density has a maximum there."], "structure": {"cell": {"a": 8.432, "b": 4.074, "c": 8.337, "beta": 103.23}, "sites": [["Sc", "4i", 0.3197, 0, 0.7773], ["Pd", "4i", 0.0225, 0, 0.3378], ["Pd", "4i", 0.3424, 0, 0.1108], ["Zn", "2a", 0, 0, 0], ["Zn", "4i", 0.3481, 0, 0.441]], "relaxed_in": "r²SCAN", "starting_structure": "a calculated one from the Alexandria database"}, "values": {"mean_charges_e": {"Sc": 1.6, "Pd": -0.86, "Zn": 0.08}, "charges_of_unlike_sites_e": {"Zn1": 0.15, "Zn2": 0.04}, "mean_basin_volumes_Å3": {"Sc": 10.1, "Pd": 19.4, "Zn": 13.9}}, "ground_state": {"method": "r²SCAN", "program": "our DFT code", "energy_above_hull_meV_per_atom": 7, "magnetic_order": "none"}, "run_times": {"this_property": ["Our DFT code, r²SCAN single point with Bader charges (9 atoms, 648 k-points): 17 s on 16 vCPUs (AMD EPYC)."]}}